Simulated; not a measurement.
{"film": "amorphous La₂Hf₂O₇", "guest": "Re", "charge": "+4", "method": "Plane-wave PAW DFT in our DFT code, at Γ, in fixed periodic cells with one added atom of the guest. Many starts were proposed by a learned potential, and r²SCAN found every structure here, with a cutoff of 330 eV, coarse grids and a held total spin. Energies are single points at those structures, with a free spin and the program's search for lower electronic states, in r²SCAN, r²SCAN+rVV10 and PBEsol at 570 eV, and in HSE06 and DD-PBE0 at 510 eV. (The cutoffs are smooth, and the program's warnings quote their upper ends, 10% higher.) Another method may prefer another site, spin or path than r²SCAN's. DD-PBE0 is PBE0 with 1/ε∞ of exact exchange, here 0.24. A full shell with a wide gap was tested for a magnetic state only in r²SCAN. There is no spin–orbit coupling, and no thermal or zero-point term. A cell's highest filled and lowest empty Kohn–Sham levels are given where they lie at the guest, shifted for its images, which can put them outside the gap.", "cells": "The film is modelled by 6 periodic cells, with no surface, which were chosen from 8 for a low energy and a wide gap. First the learned potential PET-MAD-S 1.6 quenched them from the melt at a median rate of about 80 K/ps, with springs to keep hot anions from pairing. r²SCAN, in an earlier build of our DFT code, then aged each by keeping whichever of over 100 local disturbances lowered it, and r²SCAN+rVV10 relaxed it to zero stress. This record uses 2 of them.", "check_against_measurements": "This film and charge haven't been checked. In the method's main check, which it missed, singly charged ions' barriers in SiO₂ and As₂Se₃ were about a quarter too low. Six looser comparisons were from 56% too low to 31% too high, and four disputed or doubtful measurements were missed by factors of 2 to 9.", "known_errors": "Cells' barriers scatter by a median 21% of their mean. A missed chain leaves a barrier too high, and a missed site too low. Searched twice as hard from another seed, 11 barriers under 2.8 eV moved by a mean of 7% (37% at worst). Higher ones are usually too high: 11 moved by a mean of 12% (39% at worst), mostly downwards. The RPA, at r²SCAN's structures, differed from 113 full shells' barriers by a mean of 4%, and VASP's r²SCAN from 14 barriers by 1%. In cells four times as large, 9 barriers at charge +1 moved by a mean of 1.4%, and 3 other saddles weren't found again. Real films have rarer and deeper traps, and other defects, than a few small cells do.", "film_alone": {"atoms_in_a_cell": {"Hf": 20, "La": 20, "O": 70}, "density_g_per_cm3": 7.73, "r²SCAN_permittivity_at_Γ_as_a_median_of_three_cells": {"static": 21.91, "optical": 4.13}, "gap_at_Γ_eV": {"r²SCAN": 4.1, "r²SCAN+rVV10": 4.03, "PBEsol": 3.6, "HSE06": 5.19, "DD-PBE0": 5.84}}, "definitions": "A cell's barrier is the highest top on the lowest chain of hops found that takes the guest from its lowest site to a site at least 10 Å away, and counts from the lowest site. The search, in r²SCAN, pulled the guest from the low sites in many directions, ran elastic bands between some of them, converged the saddles that mattered, and relaxed to both sides of each. The other methods were run only at the first site and r²SCAN's one or two highest tops, so they can miss their own highest. It's that atom's own barrier, with no field and no other defect. The charge is the whole cell's, and the barrier has no correction for its images. The film's strain energy is that of its atoms as they stand, with the guest taken away, over the untouched film. Its lasting change compares the last site with the first, each emptied and relaxed. Two of the film's atoms count as bonded up to 0.33 Å over their covalent radii's sum, unless both are Si, Ge, B or P and they share two or more N, O or C neighbours. A bond is listed as broken or made only if their distance also changes by over 0.5 Å, and a metal's contacts with metals, Si or Ge aren't listed.", "this_charge's_mean_energy_over_the_stablest_at_mid-gap_eV": {"r²SCAN": 0.0, "HSE06": 0.0}, "mean_barrier_eV": {"r²SCAN": 3.98, "r²SCAN+rVV10": 4.0, "PBEsol": 3.6, "HSE06": 4.11, "DD-PBE0": 4.12}, "methods_spread_percent_of_r²SCAN's": 13, "methods_agree_on_the_cells'_order": true, "rates": {"about": "log₁₀ of the rate a second of such a move, from each method's mean barrier, with an assumed prefactor of 10¹³ a second, no field, and the film and the charge unchanged. An error of 0.2 eV is 1.5 powers of ten at 400 °C.", "100 °C": {"r²SCAN": -40.8, "r²SCAN+rVV10": -41.0, "PBEsol": -35.6, "HSE06": -42.5, "DD-PBE0": -42.6, "r²SCAN's_slowest_and_fastest_cells": [-44.8, -36.7]}, "400 °C": {"r²SCAN": -16.8, "r²SCAN+rVV10": -16.9, "PBEsol": -14.0, "HSE06": -17.8, "DD-PBE0": -17.8, "r²SCAN's_slowest_and_fastest_cells": [-19.0, -14.6]}}, "by_cell": {"cell 1": {"search": "6 paths that a learned potential proposed, 244 pulls and 16 bands met 223 sites and 22 converged saddles, in 16,386 force calls, of which the last 5,004 gained little or nothing.", "barrier_eV": {"r²SCAN": 3.68, "r²SCAN+rVV10": 3.69, "PBEsol": 3.58, "HSE06": 3.98, "DD-PBE0": 3.98}, "r²SCAN": {"lowest_site": {"film's_bonds_changed": {"broken": {"Hf–O": 2, "La–O": 5}, "made": {"La–O": 6}}, "neighbours_Å": "O 1.99, O 2.02, O 2.04, O 2.04, O 2.06, O 2.10", "guest's_Bader_charge_e": 2.19, "cell's_moment_μB": 3.0, "guest's_Hirshfeld_moment_μB": 2.11, "highest_filled_level": {"over_the_film's_valence_edge_eV": 1.53, "share_on_the_guest": 0.54}, "lowest_empty_level": {"over_the_film's_valence_edge_eV": 2.91, "share_on_the_guest": 0.47}, "film's_strain_energy_eV": 9.94, "atoms_within_3.6_Å_of_the_guest_xyz": "O 1.40 -1.41 -0.14; O 0.84 1.51 -1.04; O -1.29 -1.38 0.75; O -1.25 -0.20 -1.61; O 1.20 0.43 1.62; O -1.51 1.34 0.58; Hf -2.79 -0.39 -0.28; Hf 2.93 -0.63 1.13; La 0.98 2.84 1.15; La 0.46 -3.05 -1.44; O 3.43 0.09 -0.73"}, "highest_top": {"distance_from_the_lowest_site_Å": 7.2, "film's_bonds_changed_since_then": {"broken": {"Hf–O": 2, "La–O": 8}, "made": {"Hf–O": 2, "La–O": 9}}, "neighbours_Å": "O 1.86, O 1.90, O 1.90, O 2.20", "guest's_Bader_charge_e": 1.98, "cell's_moment_μB": 3.0, "guest's_Hirshfeld_moment_μB": 2.03, "highest_filled_level": {"over_the_film's_valence_edge_eV": 1.04, "share_on_the_guest": 0.51}, "lowest_empty_level": {"over_the_film's_valence_edge_eV": 1.91, "share_on_the_guest": 0.54}, "film's_strain_energy_eV": 9.98, "atoms_within_3.6_Å_of_the_guest_xyz": "O 1.24 -0.29 1.36; O 1.37 0.30 -1.29; O -1.30 -1.31 -0.46; O -1.12 1.00 1.61; O 0.61 2.73 0.17; La -0.15 2.02 -2.17; La -1.90 -1.40 1.93; O -2.23 0.76 -2.37; O -2.09 2.68 -0.63; O 2.03 -2.81 -0.08; La 3.53 0.13 -0.17; Hf -1.13 3.21 1.02; Hf -2.25 -1.25 -2.46"}, "hops": [{"top_eV": 3.02, "top_is": "the highest point of a pull or a band, as no saddle converged", "neighbours_at_the_top_Å": "O 1.86, O 1.92, O 1.93, O 1.98", "next_site_eV": 1.33, "neighbours_there_Å": "O 1.86, O 1.99, O 2.00, O 2.04, O 2.06", "guest_moves_Å": 1.3, "film's_largest_move_Å": 0.9, "lesser_sites_passed": 1}, {"top_eV": 3.09, "neighbours_at_the_top_Å": "O 1.88, O 1.91, O 1.91, O 2.10, O 2.71", "next_site_eV": 0.44, "neighbours_there_Å": "O 1.87, O 1.97, O 1.98, O 2.03, O 2.17, La 3.27", "guest_moves_Å": 4.3, "film's_largest_move_Å": 2.5, "lesser_sites_passed": 9}, {"top_eV": 2.54, "neighbours_at_the_top_Å": "O 1.81, O 1.83, O 1.84", "next_site_eV": 1.05, "neighbours_there_Å": "O 1.86, O 1.89, O 1.92, O 2.10, O 2.20", "guest_moves_Å": 2.8, "film's_largest_move_Å": 1.3, "lesser_sites_passed": 2}, {"top_eV": 3.68, "top_is": "the highest point of a pull or a band, as no saddle converged", "neighbours_at_the_top_Å": "O 1.86, O 1.90, O 1.90, O 2.20", "next_site_eV": 1.42, "neighbours_there_Å": "O 1.93, O 1.96, O 1.98, O 1.98, O 2.15", "guest_moves_Å": 2.6, "film's_largest_move_Å": 0.7}, {"top_eV": 3.6, "neighbours_at_the_top_Å": "O 1.97, O 1.98, O 2.00, O 2.08, O 2.11", "next_site_eV": 1.54, "neighbours_there_Å": "O 2.00, O 2.03, O 2.04, O 2.05, O 2.06, O 2.13", "guest_moves_Å": 1.5, "film's_largest_move_Å": 1.9}, {"top_eV": 3.44, "top_is": "the highest point of a pull or a band, as no saddle converged", "neighbours_at_the_top_Å": "O 1.84, O 1.90, O 1.91, O 2.06, O 2.77", "next_site_eV": 2.17, "neighbours_there_Å": "O 1.90, O 1.91, O 2.00, O 2.05, O 2.20, La 3.65", "guest_moves_Å": 2.9, "film's_largest_move_Å": 1.8}], "film's_bonds_changed_at_the_end": {"broken": {"Hf–O": 3, "La–O": 6}, "made": {"Hf–O": 3, "La–O": 5}}, "lasting_change_in_the_film_eV": 0.08}}, "cell 2": {"search": "688 pulls and 15 bands met 502 sites and 32 converged saddles, in 35,746 force calls, of which the last 10,449 gained little or nothing.", "barrier_eV": {"r²SCAN": 4.28, "r²SCAN+rVV10": 4.32, "PBEsol": 3.61, "HSE06": 4.25, "DD-PBE0": 4.27}, "r²SCAN": {"lowest_site": {"film's_bonds_changed": {"broken": {"Hf–O": 4, "La–O": 15}, "made": {"Hf–O": 2, "La–O": 17}}, "neighbours_Å": "O 1.90, O 2.05, O 2.06, O 2.08, O 2.11, O 2.16", "guest's_Bader_charge_e": 2.16, "cell's_moment_μB": 3.0, "guest's_Hirshfeld_moment_μB": 2.06, "highest_filled_level": {"over_the_film's_valence_edge_eV": 0.98, "share_on_the_guest": 0.51}, "lowest_empty_level": {"over_the_film's_valence_edge_eV": 2.55, "share_on_the_guest": 0.47}, "film's_strain_energy_eV": 9.14, "atoms_within_3.6_Å_of_the_guest_xyz": "O -0.52 -1.46 1.11; O -1.85 0.88 0.14; O 1.64 -1.05 -0.67; O 1.29 0.75 1.44; O 0.38 1.67 -1.23; O -1.10 -0.78 -1.68; Hf -1.56 1.24 -2.11; La 2.79 1.13 -0.94; La -2.44 -0.06 2.36; La 1.72 -2.85 0.99; La 0.83 -1.41 -3.15"}, "highest_top": {"distance_from_the_lowest_site_Å": 9.7, "film's_bonds_changed_since_then": {"broken": {"Hf–O": 4, "La–O": 27}, "made": {"Hf–O": 4, "La–O": 19}}, "neighbours_Å": "O 1.82, O 1.83, O 1.91, O 2.24, O 2.64", "guest's_Bader_charge_e": 1.92, "cell's_moment_μB": 1.0, "guest's_Hirshfeld_moment_μB": 0.76, "highest_filled_level": {"over_the_film's_valence_edge_eV": 0.45, "share_on_the_guest": 0.53}, "lowest_empty_level": {"over_the_film's_valence_edge_eV": 1.44, "share_on_the_guest": 0.54}, "film's_strain_energy_eV": 10.57, "atoms_within_3.6_Å_of_the_guest_xyz": "O -0.62 -1.07 -1.34; O -1.51 0.31 0.97; O 1.29 0.77 1.18; O 1.05 1.25 -1.53; O 2.00 -1.33 -1.09; Hf -1.04 -1.27 2.44; O -1.72 -2.37 0.86; Hf 0.86 -0.53 -2.89; Hf 2.27 2.25 -0.23; O -1.25 2.98 -0.06; La -0.32 2.54 2.24; O 0.58 -2.32 2.58; Hf -1.84 -2.80 -1.23"}, "hops": [{"top_eV": 2.83, "neighbours_at_the_top_Å": "O 1.84, O 1.86, O 1.98, O 2.02, O 2.71, La 3.11", "next_site_eV": 0.78, "neighbours_there_Å": "O 1.91, O 1.92, O 2.00, O 2.02, O 2.04", "guest_moves_Å": 1.3, "film's_largest_move_Å": 2.0, "lesser_sites_passed": 7}, {"top_eV": 3.47, "top_is": "the highest point of a pull or a band, as no saddle converged", "neighbours_at_the_top_Å": "O 1.81, O 1.92, O 2.01, O 2.23, O 2.27", "next_site_eV": 1.17, "neighbours_there_Å": "O 1.88, O 2.01, O 2.04, O 2.08, O 2.13, O 2.23", "guest_moves_Å": 1.4, "film's_largest_move_Å": 1.1}, {"top_eV": 4.24, "neighbours_at_the_top_Å": "O 1.87, O 1.89, O 1.92, O 2.07, O 2.46", "next_site_eV": 1.61, "neighbours_there_Å": "O 1.99, O 2.00, O 2.00, O 2.08, O 2.09, O 2.13", "guest_moves_Å": 2.6, "film's_largest_move_Å": 1.9, "lesser_sites_passed": 3}, {"top_eV": 3.53, "top_is": "a site with next to no barrier beside it", "neighbours_at_the_top_Å": "O 1.89, O 1.95, O 2.03, O 2.04, O 2.05", "next_site_eV": 2.08, "neighbours_there_Å": "O 1.98, O 2.02, O 2.05, O 2.07, O 2.12, O 2.13", "guest_moves_Å": 2.9, "film's_largest_move_Å": 1.6, "lesser_sites_passed": 5}, {"top_eV": 3.9, "neighbours_at_the_top_Å": "O 1.92, O 1.93, O 1.94, O 1.99, O 2.28", "next_site_eV": 0.88, "neighbours_there_Å": "O 2.00, O 2.01, O 2.02, O 2.03, O 2.06, O 2.06", "guest_moves_Å": 2.7, "film's_largest_move_Å": 1.4, "lesser_sites_passed": 2}, {"top_eV": 4.28, "neighbours_at_the_top_Å": "O 1.82, O 1.83, O 1.91, O 2.24, O 2.64", "next_site_eV": 2.21, "neighbours_there_Å": "O 1.96, O 2.00, O 2.01, O 2.04, O 2.07, O 2.16", "guest_moves_Å": 2.8, "film's_largest_move_Å": 2.6, "lesser_sites_passed": 5}], "film's_bonds_changed_at_the_end": {"broken": {"Hf–O": 4, "La–O": 26}, "made": {"Hf–O": 8, "La–O": 20}}, "lasting_change_in_the_film_eV": 2.3}}}, "doubts": ["Some of these results are doubtful; see the notes after them."], "notes_on_the_results": {"doubts": ["At the highest top in cell 1, the state in PBEsol has a moment of about 1 μB, but the structure was found with 3.", "The highest top in cell 1 is the highest point of a pull or a band, as no saddle converged, so it's rough, and more often too high than too low.", "At the highest top in cell 2, the state in r²SCAN, r²SCAN+rVV10, PBEsol, HSE06 and DD-PBE0 has a moment of about 1 μB, but the structure was found with 3.", "In cell 2 the guest leaves the film damaged, so a lower way probably exists, which may be a collective one."]}, "run_times": ["further relaxations at one charge, in r²SCAN at the searches' cutoff, in our DFT code, 2 runs (111 atoms): 280 to 299 s each on one H100.", "a stretch of the search for hops, in r²SCAN at the searches' cutoff, in our DFT code, 6 runs (111 atoms): 1,003 to 4,228 s each on one H100.", "searches for saddles and their ends with a learned potential, and not DFT, 4 runs (111 atoms): 367 to 581 s each on one shared H100.", "saddles from proposed paths, in r²SCAN at the searches' cutoff, in our DFT code (111 atoms): 514 s on one H100.", "single points in r²SCAN, with the search for lower states, in our DFT code, 8 runs (110 to 111 atoms): 424 to 2,460 s each on 8 vCPUs (AMD EPYC 9755).", "single points in r²SCAN, then r²SCAN+rVV10, then PBEsol, with the search for lower states, in our DFT code, 6 runs (111 atoms): 550 to 1,308 s each on 8 vCPUs (AMD EPYC 9755).", "single points in HSE06, then DD-PBE0, with the search for lower states, in our DFT code, 6 runs (111 atoms): 36 to 96 s each on one H100.", "relaxations of the film with the guest taken out, in r²SCAN at the searches' cutoff, in our DFT code, 2 runs (110 atoms): 989 to 1,009 s each on 4 vCPUs (AMD EPYC 9755)."]}